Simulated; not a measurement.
{"material": "amorphous SiO₂/largely crystalline HfO₂ with an oxide layer of 50% Ac and 50% Hg", "family": "dipole layers between amorphous silica and largely crystalline hafnia", "design": {"dopant": "Hg", "codopant": "Ac", "share": 50}, "added_cations_1e14_per_cm2": {"Ac": 3.63, "Hg": 3.63}, "method": "Learned potentials made this structure. NEP89 quenched the two films, and PET-MAD relaxed them, and then, with every mass set to 25 u, melted the middle of the stack at 5000 K, held it at 3200 K for 4.5 ps, cooled it to 1400 K in 9 ps and then to 100 K, and relaxed it. r²SCAN at 500 eV (PAW, Γ point, dipole correction) then relaxed it for up to 12 steps, towards 0.12 eV/Å. Atoms tagged 0 stayed where the potentials put them, and those tagged 2 moved as one body. The undoped stacks' and crystalline oxides' values were calculated beforehand in the DFT code, with the same PAW files. A threshold shift is the vacuum step of a blank, which is the same stack with a layer of HfO₂, less this stack's.", "check_against_measurements": "This method missed its check: for six elements, differences between mean shifts were 0.32 V off, where 0.25 was allowed and predicting no change gives 0.44. That supports a large change's direction, and not its size. The other quantities are unchecked. No measured shift was compared for Ac. No measured shift was compared for Hg.", "limits": "There is no silicon channel, gate metal or fixed charge, and the layer was put at the interface by hand. The potentials have no explicit long-range electrostatics. PET-MAD's energies favour large dipoles more than r²SCAN's do, so it probably exaggerates differences between layers. The slab's free faces can set its gap. The melt's height is fixed by an assumed volume for each oxide, which the added thickness mostly repeats.", "note": "This is one small glass. Its step scatters from glass to glass by 0.6 to 1.2 V, depending on the layer, so only the mean of many is a prediction. A state's shares are as the DFT code divides it among the atoms, and another division would give other shares.", "zero_of_the_shifts": "The blank only adds HfO₂ to HfO₂, which should shift nothing, yet its vacuum step lies 0.26 ± 0.05 V from that of the stack with no layer, for an unknown cause. So the zero of these shifts is unsure by about that much, and those from the blank were mostly more negative than the measured ones.", "left_out_of_the_mean_because": "the gap was under 0.2 eV", "r2SCAN": {"vacuum_step_hafnia_less_silica_eV": -0.53, "slab_gap_eV": 0.16, "highest_filled_state_shares": {"O": 0.95, "Si": 0.0, "Hf": 0.04, "Ac": 0.01, "Hg": 0.0}, "lowest_empty_state_shares": {"O": 0.97, "Si": 0.0, "Hf": 0.03, "Ac": 0.0, "Hg": 0.0}, "threshold_shift_V": -0.859, "largest_force_left_eV_per_angstrom": 0.257, "dopants": {"Ac": {"effective_coordination_number": 6.1, "oxygen_bond_angstrom": 2.531, "share_of_its_oxygens_on_Si": 0.13, "share_of_its_oxygens_on_Hf": 0.91}, "Hg": {"effective_coordination_number": 4.08, "oxygen_bond_angstrom": 2.343, "share_of_its_oxygens_on_Si": 0.8, "share_of_its_oxygens_on_Hf": 0.2}}, "Si_O_Si_bridges": 45, "oxygens_on_one_Si": 6, "O_O_bonds": 0}, "structure_from_the_learned_potentials": {"cell_angstrom": [10.5, 10.5, 30.0], "elements": "O O O Si O O Si Si O O O O O O Si O O Si Si O O O Si O O Si Si Si Si O O O Si Si O O O O O O O O O Si O Si O O O O O O Si Si Si O Si O Si O Si O O Si O Si Si O O O O O O O Hf O O O Hf O O O Hf O O O O Hf Hf Hf O Hf Hf Hf O Hf Hf O Hf O Hf Hf O O O Hf Hf O O O O O Hf O O O Hf O O O Hf Hf O Hf O Hf Hf O O O O O O O O O Hf O O O O O O O Ac O Hg O Hg Hg O Ac O O Ac O Hg O O O Ac O", "tags": "001010111011001110000110000011110101011110001100110011000111111100001100212122211211121222112121112111212212211112122212222121111112221122221212111111111111111111", "positions_angstrom": [[1.993, 1.491, 9.064], [4.124, 2.274, 7.667], [2.505, 9.217, 12.176], [9.264, 4.665, 6.143], [9.066, 0.491, 11.048], [5.684, 2.677, 5.636], [6.197, 10.336, 9.003], [3.896, 3.91, 11.457], [8.73, 0.306, 13.583], [8.797, 4.752, 7.698], [7.658, 8.907, 12.001], [0.938, 5.764, 9.932], [2.145, 7.383, 8.127], [10.11, 0.345, 8.819], [6.532, 5.47, 10.833], [10.315, 9.106, 12.423], [3.622, 3.342, 9.966], [0.971, 0.713, 8.057], [4.201, 2.12, 6.061], [4.209, 0.537, 5.699], [8.827, 8.846, 6.152], [4.237, 2.817, 12.598], [8.727, 1.161, 9.624], [0.707, 1.694, 6.774], [6.186, 9.282, 6.132], [2.077, 8.446, 6.895], [9.853, 7.606, 6.462], [4.667, 9.713, 6.52], [4.912, 1.649, 13.521], [5.032, 8.28, 12.453], [7.86, 5.277, 11.698], [6.768, 4.696, 9.424], [0.854, 7.152, 9.092], [8.968, 4.998, 12.828], [7.365, 2.613, 7.766], [5.16, 4.908, 11.457], [4.688, 10.034, 8.109], [4.579, 0.276, 12.746], [1.273, 6.904, 12.296], [0.885, 8.362, 10.179], [6.522, 1.812, 13.791], [10.065, 7.369, 8.089], [2.804, 2.816, 5.488], [7.881, 3.848, 8.684], [6.985, 1.093, 9.718], [7.484, 2.93, 14.59], [1.689, 9.894, 7.499], [1.978, 3.761, 7.765], [10.408, 4.644, 12.11], [6.397, 7.034, 10.587], [3.549, 8.567, 6.219], [7.71, 10.076, 8.156], [3.909, 9.311, 13.066], [1.163, 5.474, 11.526], [2.926, 2.761, 8.634], [8.186, 3.61, 5.47], [1.425, 3.113, 6.38], [5.776, 9.413, 10.221], [8.89, 9.932, 12.246], [1.004, 3.747, 15.887], [6.234, 8.422, 11.39], [8.463, 3.65, 13.544], [8.495, 2.353, 15.761], [1.15, 8.449, 11.772], [9.304, 6.249, 5.726], [7.235, 2.443, 6.144], [7.643, 9.903, 6.545], [7.726, 0.898, 5.854], [8.876, 2.825, 9.605], [2.518, 4.666, 11.86], [0.268, 4.088, 5.809], [0.856, 7.983, 5.911], [8.159, 4.831, 24.478], [4.428, 5.309, 20.765], [1.615, 3.079, 24.102], [10.491, 9.939, 19.282], [8.157, 1.332, 24.473], [0.143, 10.08, 22.716], [9.53, 8.329, 23.003], [5.387, 9.182, 17.612], [6.034, 6.675, 16.086], [0.141, 3.081, 22.715], [6.883, 7.926, 17.27], [1.413, 8.013, 20.634], [9.531, 4.444, 20.874], [2.866, 10.086, 22.519], [0.809, 9.871, 16.412], [1.616, 10.08, 24.104], [1.616, 6.578, 24.098], [6.866, 6.579, 24.106], [4.83, 1.071, 18.368], [0.612, 3.21, 20.145], [4.282, 8.331, 23.0], [1.637, 10.074, 20.467], [2.91, 8.332, 24.47], [8.347, 10.23, 20.35], [6.135, 6.539, 20.594], [6.32, 6.419, 18.639], [6.862, 3.079, 24.102], [3.616, 9.092, 14.596], [7.861, 3.022, 20.236], [9.647, 3.813, 16.995], [0.467, 1.33, 24.53], [9.136, 6.252, 13.815], [2.91, 4.829, 24.468], [9.529, 1.33, 23.003], [9.547, 9.616, 17.515], [5.718, 8.333, 24.53], [5.392, 3.078, 22.712], [4.416, 8.063, 20.838], [3.039, 9.746, 19.159], [1.584, 1.564, 20.572], [5.047, 10.124, 19.779], [2.868, 6.581, 22.514], [7.895, 9.434, 16.235], [5.394, 6.581, 22.716], [4.277, 1.329, 23.002], [0.469, 4.832, 24.528], [9.215, 8.463, 21.004], [8.117, 10.08, 22.519], [6.865, 10.08, 24.102], [9.528, 4.83, 23.003], [8.16, 8.33, 24.476], [6.167, 4.866, 17.053], [0.469, 8.327, 24.529], [2.822, 6.644, 20.399], [2.199, 5.04, 17.33], [2.042, 6.544, 15.856], [1.56, 5.065, 20.458], [2.834, 6.657, 18.387], [6.972, 4.796, 20.723], [8.116, 6.58, 22.52], [0.144, 6.579, 22.708], [5.718, 4.83, 24.527], [9.372, 1.51, 20.921], [4.25, 1.043, 20.955], [4.281, 4.829, 22.998], [5.716, 1.329, 24.529], [2.863, 3.075, 22.515], [2.908, 1.331, 24.478], [6.74, 8.91, 20.018], [8.114, 3.083, 22.518], [4.15, 4.364, 17.293], [5.396, 10.081, 22.71], [3.067, 8.637, 16.819], [6.326, 3.71, 15.387], [1.081, 1.826, 12.671], [0.226, 5.365, 17.791], [2.538, 2.544, 15.409], [0.333, 6.43, 14.861], [8.219, 5.047, 16.86], [9.967, 6.598, 19.797], [6.832, 1.202, 20.397], [9.495, 2.989, 18.775], [6.483, 0.994, 16.795], [8.881, 7.851, 18.03], [10.254, 10.491, 14.817], [8.257, 0.359, 18.353], [4.254, 1.567, 15.022], [1.906, 3.343, 18.527], [4.138, 2.971, 19.562], [6.621, 3.322, 18.471]]}, "structure_after_r2SCAN": {"cell_angstrom": [10.5, 10.5, 30.0], "elements": "O O O Si O O Si Si O O O O O O Si O O Si Si O O O Si O O Si Si Si Si O O O Si Si O O O O O O O O O Si O Si O O O O O O Si Si Si O Si O Si O Si O O Si O Si Si O O O O O O O Hf O O O Hf O O O Hf O O O O Hf Hf Hf O Hf Hf Hf O Hf Hf O Hf O Hf Hf O O O Hf Hf O O O O O Hf O O O Hf O O O Hf Hf O Hf O Hf Hf O O O O O O O O O Hf O O O O O O O Ac O Hg O Hg Hg O Ac O O Ac O Hg O O O Ac O", "tags": "001010111011001110000110000011110101011110001100110011000111111100001100212122211211121222112121112111212212211112122212222121111112221122221212111111111111111111", "positions_angstrom": [[1.993, 1.491, 9.064], [4.124, 2.274, 7.667], [2.503, 9.134, 12.193], [9.264, 4.665, 6.143], [9.124, 0.561, 11.089], [5.684, 2.677, 5.636], [6.212, 10.297, 9.023], [3.792, 3.917, 11.464], [8.745, 0.349, 13.603], [8.797, 4.752, 7.698], [7.666, 8.994, 12.026], [0.864, 5.76, 9.94], [2.145, 7.383, 8.127], [10.11, 0.345, 8.819], [6.47, 5.402, 10.918], [10.318, 9.121, 12.44], [3.59, 3.333, 9.973], [0.971, 0.713, 8.057], [4.201, 2.12, 6.061], [4.209, 0.537, 5.699], [8.827, 8.846, 6.152], [4.208, 2.845, 12.598], [8.744, 1.164, 9.644], [0.707, 1.694, 6.774], [6.186, 9.282, 6.132], [2.077, 8.446, 6.895], [9.853, 7.606, 6.462], [4.667, 9.713, 6.52], [4.811, 1.69, 13.58], [5.053, 8.337, 12.536], [7.618, 4.934, 11.927], [6.803, 4.706, 9.476], [0.854, 7.152, 9.092], [8.85, 4.865, 12.952], [7.365, 2.613, 7.766], [4.988, 4.993, 11.386], [4.688, 10.034, 8.109], [4.463, 0.287, 12.871], [1.165, 6.856, 12.326], [0.887, 8.341, 10.198], [6.417, 1.843, 13.888], [10.065, 7.369, 8.089], [2.804, 2.816, 5.488], [7.881, 3.848, 8.684], [7.001, 1.044, 9.759], [7.37, 2.866, 14.8], [1.689, 9.894, 7.499], [1.978, 3.761, 7.765], [10.252, 4.614, 12.116], [6.543, 6.988, 10.792], [3.549, 8.567, 6.219], [7.71, 10.076, 8.156], [3.85, 9.287, 13.15], [1.028, 5.435, 11.54], [2.926, 2.761, 8.634], [8.186, 3.61, 5.47], [1.425, 3.113, 6.38], [5.803, 9.304, 10.194], [8.923, 9.981, 12.261], [0.773, 3.433, 16.309], [6.257, 8.426, 11.465], [8.503, 3.59, 13.894], [8.257, 2.184, 16.017], [1.126, 8.407, 11.798], [9.304, 6.249, 5.726], [7.235, 2.443, 6.144], [7.643, 9.903, 6.545], [7.726, 0.898, 5.854], [8.875, 2.824, 9.596], [2.368, 4.588, 11.864], [0.268, 4.088, 5.809], [0.856, 7.983, 5.911], [7.542, 4.636, 24.776], [3.851, 5.166, 21.078], [0.998, 2.883, 24.4], [9.878, 9.747, 19.627], [7.54, 1.137, 24.771], [-0.474, 9.884, 23.014], [8.912, 8.134, 23.301], [4.709, 8.975, 17.868], [5.664, 6.582, 16.46], [-0.476, 2.886, 23.012], [6.366, 7.873, 17.705], [0.846, 7.847, 20.991], [8.986, 4.254, 21.127], [2.249, 9.891, 22.816], [0.302, 9.6, 16.708], [0.998, 9.884, 24.402], [0.998, 6.383, 24.395], [6.249, 6.384, 24.403], [4.464, 0.91, 18.655], [0.279, 3.171, 20.515], [3.664, 8.136, 23.298], [1.037, 9.825, 20.758], [2.292, 8.136, 24.768], [7.766, 9.934, 20.619], [5.608, 6.244, 20.96], [6.016, 6.225, 19.015], [6.245, 2.883, 24.4], [3.452, 9.018, 14.663], [7.501, 2.915, 20.441], [9.375, 3.594, 17.313], [-0.15, 1.135, 24.828], [9.031, 6.202, 13.837], [2.293, 4.633, 24.766], [8.912, 1.134, 23.3], [9.01, 9.546, 17.786], [5.101, 8.138, 24.828], [4.774, 2.883, 23.01], [3.89, 7.882, 21.117], [2.368, 9.522, 19.348], [0.75, 1.309, 21.108], [4.326, 9.821, 19.843], [2.251, 6.386, 22.812], [7.35, 9.356, 16.562], [4.777, 6.386, 23.014], [3.66, 1.133, 23.3], [-0.149, 4.637, 24.826], [8.558, 8.215, 21.288], [7.5, 9.884, 22.817], [6.248, 9.884, 24.4], [8.91, 4.635, 23.301], [7.543, 8.134, 24.774], [5.915, 4.768, 17.276], [-0.148, 8.132, 24.826], [2.306, 6.532, 20.675], [1.947, 4.771, 17.663], [1.843, 6.123, 16.034], [0.991, 5.023, 20.86], [2.406, 6.471, 18.667], [6.282, 4.434, 21.01], [7.499, 6.384, 22.818], [-0.473, 6.384, 23.006], [5.1, 4.634, 24.825], [8.729, 1.258, 21.199], [3.701, 0.813, 21.171], [3.663, 4.634, 23.296], [5.098, 1.134, 24.826], [2.246, 2.88, 22.813], [2.291, 1.136, 24.776], [6.138, 8.822, 20.087], [7.496, 2.888, 22.816], [3.932, 4.17, 17.597], [4.779, 9.885, 23.007], [2.613, 8.348, 16.838], [6.211, 3.693, 15.575], [1.007, 1.749, 12.887], [-0.028, 5.1, 18.11], [2.316, 2.446, 15.493], [0.175, 6.129, 14.974], [7.961, 4.873, 17.278], [9.465, 6.432, 20.013], [6.435, 1.185, 20.953], [9.28, 2.772, 19.096], [6.047, 0.962, 16.983], [8.389, 7.786, 18.304], [9.919, 10.281, 15.056], [7.707, 0.259, 18.7], [4.125, 1.682, 15.067], [1.739, 3.227, 19.097], [4.092, 2.907, 19.923], [6.398, 3.092, 18.669]]}, "run_times": ["melt and quench of 2 cells with the learned potential PET-MAD, 64 runs (162 atoms): 2,187 to 12,971 s each on 4 vCPUs (AMD EPYC, Intel Xeon).", "r²SCAN relaxation, 117 runs (162 atoms): 395 to 4,771 s each on 16 vCPUs (AMD EPYC, Intel Xeon).", "HSE06 single point (162 atoms): 1,364 s on 16 vCPUs (AMD EPYC)."]}